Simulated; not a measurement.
{"material": "amorphous W₅₁Hf₃₉Ni₁₀", "nominal_atomic_percent": {"Hf": 39.0, "Ni": 10.0, "W": 51.0}, "how_its_cells_were_made": "The learned potential PET-MAD-S 1.6 cooled 6 melts of about 100 atoms (starting temperature 2700 to 3200 K) at 21 to 25 K/ps, with its pressure corrected to DFT's, to 45% of their starting temperature, and then to 300 K in a few ps. VASP, in r²SCAN at one k-point, without spin, then relaxed each glass's atoms and volume at 0 K. So fast a quench leaves more disorder than a real glass has, and the composition may really crystallise or unmix.", "cells": 6, "density": {"method": "The volume that VASP's r²SCAN gave after the learned potential's quench.", "known_error": "Against 31 measured amorphous metals it was 3% high on average, and its root-mean-square error in a change was 9%.", "g_per_cm3": 15.7}, "resistivity": {"method": "Calculated by the Kubo–Greenwood formula, in r²SCAN without spin, by our plane-wave PAW DFT code, at 500 eV on a shifted 3×3×3 mesh. The formula's delta function is broadened to a half-width of 0.1 eV at 1/e of its height. The cells' conductivities are averaged over the axes and then over the cells. The structure is VASP's relaxed one, with no thermal motion, so the temperature enters only by the Fermi function. Spin–orbit coupling, localisation beyond the cell, and a real sample's impurities, voids and surfaces are left out.", "known_error": "It narrowly missed our bar on 93 measured amorphous metals with under 40% of Mn, Fe and Co. It was about 10% low on average, and the root-mean-square error of the logarithm was 26% (32% among films), against 53% for one constant. By a split made afterwards, the 71 that are based on transition metals give 21% against 28%, with 83% of clearly different pairs in the right order, where our bar is 85%. All ten that measure over 300 µΩ cm came out at 0.4 to 0.7 of that. Only one of the 93 held nitrogen, and none was a boride or phosphide of an early transition metal.", "numerical_tests": "In tests on other cells, a 4×4×4 mesh moved seven resistivities by −2 to +7%. In PBEsol, 200 atoms moved three glasses' by about 1%, and raised a better conductor's by 19%. Our own sum on VASP's matrix elements agreed within 3% in three cells, in r²SCAN and PBEsol.", "cautions": ["Some of these results are doubtful; see the notes after them."], "at_300_k_microohm_cm": 161.0, "its_standard_error_over_the_cells": 2.0, "by_cell_microohm_cm": {"1": 155.0, "2": 168.0, "3": 162.0, "4": 164.0, "5": 162.0, "6": 155.0}, "at_other_broadenings_microohm_cm": {"0.05 eV": 163.0, "0.2 eV": 160.0, "0.4 eV": 154.0}, "notes_on_the_results": {"cautions": ["In cell 3, Bragg reflections are stronger than in most of our glasses, and such partial order can lower the resistivity.", "In cells 1 and 4, the program found no broadening at which the conductivity is level at 300 K.", "Among the checked alloys that were calculated at 100 to 200 µΩ cm, one constant did as well as this method (22%), so a small difference from another such alloy may not be real."]}}, "thermal_conductivity": {"method": "The electrons' part is from the same Kubo–Greenwood sums, in r²SCAN without spin, by our plane-wave PAW DFT code. The vibrations' part is by the harmonic theory of Allen and Feldman, in r²SCAN without spin, by our plane-wave PAW DFT code. That relaxed the atoms of cells 1 and 2 again, and found the force constants by perturbation theory, at 500 eV and Γ with the levels smeared by 0.2 eV. They were interpolated to 4×4×4 wavevectors, and the theory's delta function was given a standard deviation of 0.42 meV. The structure is frozen at every temperature. Anharmonicity and the long free paths of sound waves are left out.", "known_error": "It failed our check on 17 totals from laboratories, with a root-mean-square error of the logarithm of 44%, against 42% for a guess from one resistivity for all. Without one paper's three Fe–Sn films, whose values are indirect, those are 27 and 39%. By a split made afterwards, the seven non-magnetic ones, all bulk glasses of Zr or Pd, give 9 and 15%, but are too few to judge by. The electrons' part has the resistivity's error. In five non-magnetic glasses the vibrations' part was 0.4 to 0.8 of what the measured total leaves after the Wiedemann–Franz law. Only room temperature was compared.", "cautions": ["Some of these results are doubtful; see the notes after them."], "total_at_300_k_w_per_m_k": 5.05, "electrons_part_at_300_k_w_per_m_k": 4.53, "their_lorenz_number_v2_per_k2": 2.43e-08, "vibrations_part_at_300_k_w_per_m_k": 0.52, "total_by_temperature_w_per_m_k": {"100 K": 1.97, "150 K": 2.76, "200 K": 3.53, "250 K": 4.29, "300 K": 5.05, "400 K": 6.59, "500 K": 8.15, "600 K": 9.73}, "notes_on_the_results": {"cautions": ["In cell 1, some interpolated modes away from Γ are imaginary, and are left out."]}}, "thermopower": {"method": "The same Kubo–Greenwood sums, in r²SCAN without spin, by our plane-wave PAW DFT code.", "known_error": "It isn't converged in the mesh or the broadening, and halving or doubling that flipped its sign in about a third of 270 alloys. In three papers' nine glasses, eight of them based on Ca or Ga, its sign was right, and its root-mean-square error was 4 µV/K, against 6 for guessing zero. It didn't follow their changes with composition.", "at_300_k_microvolt_per_k": 3.8, "its_standard_error_over_the_cells": 1.0, "at_other_broadenings_microvolt_per_k": {"0.05 eV": 4.6, "0.2 eV": 2.9}}, "density_of_states": {"method": "Our sums over the same levels, in r²SCAN without spin, by our plane-wave PAW DFT code, each broadened by exp(−x²/s²) with s = 0.15 eV, and counting both spins.", "known_error": "It wasn't checked against measurements. A measured Sommerfeld coefficient is larger than the bare one, by the electrons' coupling to vibrations and spins.", "at_the_fermi_level_per_ev_and_atom": 0.79, "bare_sommerfeld_coefficient_mj_per_k2_and_mole_of_atoms": 1.9, "by_depth_below_the_fermi_level_per_ev_and_atom": {"0.5 eV": 0.96, "1 eV": 1.09, "1.5 eV": 1.23, "2 eV": 1.35, "2.5 eV": 1.4, "3 eV": 1.14, "3.5 eV": 0.76, "4 eV": 0.82, "4.5 eV": 0.81, "5 eV": 0.5, "5.5 eV": 0.24, "6 eV": 0.14, "6.5 eV": 0.15, "7 eV": 0.09, "7.5 eV": 0.08, "8 eV": 0.05}}, "thermodynamics": {"method": "Our harmonic sums over the modes of cells 1 and 2, in r²SCAN without spin, by our plane-wave PAW DFT code, at constant volume and with no part for electrons or spins.", "known_error": "They weren't checked against measurements. They leave out anharmonicity, expansion, the glass transition and the configurational entropy.", "heat_capacity_j_per_g_k": {"100 K": 0.11, "150 K": 0.128, "200 K": 0.136, "250 K": 0.14, "300 K": 0.142, "400 K": 0.144, "500 K": 0.145, "600 K": 0.146}, "vibrational_entropy_at_300_k_j_per_k_and_mole_of_atoms": 39.8, "zero_point_energy_mev_per_atom": 24.0}, "run_times": ["r²SCAN ground state and Kubo–Greenwood sums in our DFT code, 6 runs (100 atoms): 534 to 589 s each on 16 vCPUs (AMD EPYC).", "r²SCAN relaxation, perturbation theory and Allen–Feldman sums in our DFT code, 2 runs (100 atoms): 5,422 to 5,457 s each on 16 vCPUs (AMD EPYC)."]}